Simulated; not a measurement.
{"series": "Permittivity and gap: anatase TiO₂ with 1 Zn for Ti and 2 M for Ti in 16 formula units, in the lowest arrangement found, stress-free", "what_changes": "M", "about": "These values are gathered from the members' own records, and the series may have further members that aren't given here. A pair of members is compared in the methods that have both. The methods disagree on it if two put it in opposite orders, each by more than any stated margin, and it's otherwise too close to tell if one is within that margin. Signs are counted likewise. A percentage is null where the mean size is within the margin. Agreement between methods doesn't show that they're right.", "quantities": [{"quantity": "1000 over the mean static permittivity", "methods_and_checks": ["DFT in VASP at 0 K, in small ordered cells, from structures that the learned potential PET-MAD proposed. Each functional has its own relaxations. A ferroelectric cell's permittivity is that of one frozen domain. So a dopant or strain that makes it more polar can lower it here, and yet raise it at room temperature, by bringing the Curie point nearer. No such permittivity has a check against measurements. Of the checks against measurements that bear on such cells, r²SCAN+rVV10 passed 1 and missed 3, as the members' records say. It missed the check of changes with doping and alloying. A doped cell is one arrangement in one shape of cell, either of which can decide the sign of a change."], "members": [{"member": "Sb", "note": "By formal charges, its ions' shifts give a polarisation in µC/cm² of 1.7 in r²SCAN+rVV10, 1.8 in PBEsol and 1.7 in the LDA.", "r²SCAN+rVV10": 26.4, "PBEsol": 24.0, "LDA": 28.6}, {"member": "Ta", "note": "As the cell repeats, its added Zn and Ta atoms form endless sheets of sites under 4 Å apart.", "r²SCAN+rVV10": 22.0, "PBEsol": 19.7, "LDA": 24.2}], "agreement": {"margin": 0.4, "all methods": {"on_each_member's_sign": {"agree": 2, "disagree": 0}, "on_each_pair's_order": {"agree": 1, "disagree": 0}}, "PBEsol against r²SCAN+rVV10": {"on_each_member's_sign": {"agree": 2, "disagree": 0}, "on_each_pair's_order": {"agree": 1, "disagree": 0}, "mean_difference": -2.35, "mean_absolute_difference_as_percent_of_the_mean_size": 9.7, "mean_absolute_difference_in_changes_between_members_as_percent_of_their_mean_size": 2.3}, "LDA against r²SCAN+rVV10": {"on_each_member's_sign": {"agree": 2, "disagree": 0}, "on_each_pair's_order": {"agree": 1, "disagree": 0}, "mean_difference": 2.2, "mean_absolute_difference_as_percent_of_the_mean_size": 9.1, "mean_absolute_difference_in_changes_between_members_as_percent_of_their_mean_size": 0.0}}}, {"quantity": "the permittivity between fields of ±1 MV/cm along the most polarisable axis", "methods_and_checks": ["DFT in VASP at 0 K, in small ordered cells, from structures that the learned potential PET-MAD proposed. Each functional has its own relaxations. Of the checks against measurements that bear on such cells, r²SCAN+rVV10 passed none and missed 1, as the members' records say. A doped cell is one arrangement in one shape of cell, either of which can decide the sign of a change."], "members": [{"member": "Sb", "r²SCAN+rVV10": 44.8, "PBEsol": 49.5, "LDA": 40.8}, {"member": "Ta", "note": "As the cell repeats, its added Zn and Ta atoms form endless sheets of sites under 4 Å apart.", "r²SCAN+rVV10": 55.2, "PBEsol": 60.8, "LDA": 49.4}], "agreement": {"margin": 1.5, "all methods": {"on_each_member's_sign": {"agree": 2, "disagree": 0}, "on_each_pair's_order": {"agree": 1, "disagree": 0}}, "PBEsol against r²SCAN+rVV10": {"on_each_member's_sign": {"agree": 2, "disagree": 0}, "on_each_pair's_order": {"agree": 1, "disagree": 0}, "mean_difference": 5.15, "mean_absolute_difference_as_percent_of_the_mean_size": 10.3, "mean_absolute_difference_in_changes_between_members_as_percent_of_their_mean_size": 8.7}, "LDA against r²SCAN+rVV10": {"on_each_member's_sign": {"agree": 2, "disagree": 0}, "on_each_pair's_order": {"agree": 1, "disagree": 0}, "mean_difference": -4.9, "mean_absolute_difference_as_percent_of_the_mean_size": 9.8, "mean_absolute_difference_in_changes_between_members_as_percent_of_their_mean_size": 17.3}}}, {"quantity": "the gap, in eV", "methods_and_checks": ["DFT in VASP at 0 K, in small ordered cells, from structures that the learned potential PET-MAD proposed. Each functional has its own relaxations, but for the hybrids and any G₀W₀, which are on the r²SCAN+rVV10 structures. Of the checks against measurements that bear on such cells, HSE06 passed 1 and missed none, as the members' records say. A doped cell is one arrangement in one shape of cell, either of which can decide the sign of a change."], "members": [{"member": "Sb", "r²SCAN+rVV10": 2.57, "PBEsol": 2.19, "LDA": 2.13, "HSE06": 3.81, "dielectric-dependent hybrid": 3.75}, {"member": "Ta", "note": "As the cell repeats, its added Zn and Ta atoms form endless sheets of sites under 4 Å apart.", "r²SCAN+rVV10": 2.43, "PBEsol": 2.05, "LDA": 1.96, "HSE06": 3.69, "dielectric-dependent hybrid": 3.56}], "agreement": {"margin": 0.02, "all methods": {"on_each_member's_sign": {"agree": 2, "disagree": 0}, "on_each_pair's_order": {"agree": 1, "disagree": 0}}, "PBEsol against r²SCAN+rVV10": {"on_each_member's_sign": {"agree": 2, "disagree": 0}, "on_each_pair's_order": {"agree": 1, "disagree": 0}, "mean_difference": -0.38, "mean_absolute_difference_as_percent_of_the_mean_size": 15.2, "mean_absolute_difference_in_changes_between_members_as_percent_of_their_mean_size": 0.0}, "LDA against r²SCAN+rVV10": {"on_each_member's_sign": {"agree": 2, "disagree": 0}, "on_each_pair's_order": {"agree": 1, "disagree": 0}, "mean_difference": -0.455, "mean_absolute_difference_as_percent_of_the_mean_size": 18.2, "mean_absolute_difference_in_changes_between_members_as_percent_of_their_mean_size": 21.4}, "HSE06 against r²SCAN+rVV10": {"on_each_member's_sign": {"agree": 2, "disagree": 0}, "on_each_pair's_order": {"agree": 1, "disagree": 0}, "mean_difference": 1.25, "mean_absolute_difference_as_percent_of_the_mean_size": 50.0, "mean_absolute_difference_in_changes_between_members_as_percent_of_their_mean_size": 14.3}, "dielectric-dependent hybrid against r²SCAN+rVV10": {"on_each_member's_sign": {"agree": 2, "disagree": 0}, "on_each_pair's_order": {"agree": 1, "disagree": 0}, "mean_difference": 1.16, "mean_absolute_difference_as_percent_of_the_mean_size": 46.2, "mean_absolute_difference_in_changes_between_members_as_percent_of_their_mean_size": 35.7}}}]}